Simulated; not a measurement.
{"formula": "FeN2", "space_group": "Pnnm", "property": "surface energy and work function", "of": {"face": "(0 1 0)", "termination": "N, with Fe at 0.41 Å beneath it as cut"}, "method": {"name": "r²SCAN on a slab", "program": "dft", "known_error": "In our r²SCAN tests on four faces of Fe and Ni, work functions were 0.25 to 1.0 eV too low, and Fe's mean surface energy matched measurement; other magnets' are untested."}, "notes": ["The slab was started in the crystal's magnetic order, and no other was tried at the face.", "The surface stress is rough: in our test on one face of a metal, it went from 0.8 to 1.9 N/m with the mesh and the thickness.", "The moments are sizes, for each element's outermost atoms, however deep those lie. Each is within a sphere whose radius is about 0.4 of its atom's shortest bond, so a change in that bond at the face changes the value by that alone.", "The cut breaks 19.1 Fe–N (1.96 Å) bonds per nm², for the two new faces together.", "The slab is bare and stoichiometric. A learned potential (PET-OMat) chose its cut and starting positions, from which r²SCAN relaxed it. A reconstruction may have been missed, and no other thickness was tried.", "The remaining notes are on the crystal's structure and ground state.", "A non-collinear magnetic order, of which none was calculated, may be lower.", "r²SCAN can give a metal moments that are too large, or that the real one lacks, and can choose the wrong order."], "caution": "Some of these results are doubtful; see the notes after them.", "values": {"surface_energy_J_per_m2": 0.76, "work_function_eV": 4.29, "tensile_surface_stress_averaged_over_directions_N_per_m": -3.3, "outer_atoms_move_out_from_slab_middle_A": {"N": -0.57}, "moment_within_spheres_of_topmost_atoms_μB": {"Fe": 2.41}, "their_moment_within_spheres_in_the_crystal_μB": {"Fe": 1.83}}, "structure": {"cell": {"a": 3.749, "b": 4.604, "c": 2.798}, "sites": [["Fe", "2a", 0, 0, 0], ["N", "4g", 0.1386, 0.4101, 0]], "relaxed_in": "r²SCAN", "starting_structure": "a calculated one from the Open Quantum Materials Database", "slab": {"atoms": 18, "thickness_A": 13.8, "surface_cell": {"a": 2.8, "b": 3.75, "gamma": 90.0}}}, "ground_state": {"method": "r²SCAN", "program": "dft", "energy_above_hull_meV_per_atom": 269, "magnetic_order": "ferromagnetic"}, "notes_on_the_results": {"notes": ["Relaxing moves N atoms by up to 1.1 Å, so the values are of a face that has rearranged, and may no longer end as it was cut.", "The final run leaves forces of up to 0.50 eV/Å, so the slab isn't fully relaxed.", "The final run lies 0.08 J/m² below the end of the relaxation, so it may be in another state of its spins or orbitals, in which the atoms weren't relaxed."]}, "run_times": {"this_property": ["The learned potential PET-OMat, first guess at the structure, which DFT may not use (6 atoms): 9 s on 4 vCPUs (AMD EPYC).", "The learned potential PET-OMat, screening and relaxations of candidate slabs, 3 runs (at most 96 atoms): from 44 s (1 face) to 4.0 min (12 faces) on 16 vCPUs (AMD EPYC), summing to 5.7 min.", "r²SCAN relaxation in a fixed cell, 3 runs (spin-polarised, cell with vacuum): from 56 s (18 atoms, 130 k-points, 8 steps) to 2.0 min (18 atoms, 104 k-points, 18 steps) on 16 vCPUs (AMD EPYC), summing to 4.3 min.", "r²SCAN single point, 6 runs (spin-polarised): from 15 s (6 atoms, 4,500 k-points) to 58 s (30 atoms, 144 k-points, cell with vacuum) on 16 vCPUs (AMD EPYC), summing to 3.2 min.", "Together these used 3.6 vCPU-hours.", "These runs were for 3 cuts of its faces together."]}}